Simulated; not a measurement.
{"formula": "MgPd2Zn2Ga2", "space_group": "R-3m", "property": "orbital make-up of the electronic states", "method": {"name": "r²SCAN, with Löwdin's projections of the states", "program": "our DFT code", "known_error": "In our tests on 61 crystals, our DFT code and VASP agreed within 0.05 eV on a centre and 1 point on a share nine times in ten, but another choice of orbitals often changes a share by 10 to 60% of itself, and typically moves a centre by 0.1 eV, or by 0.3 for an early metal's d and 0.7 for a metal's p."}, "notes": ["Our DFT code projects the states on free atoms' orbitals, made orthogonal by Löwdin's method, and our own script averages over energy, so counts and shares are approximate.", "A shell's centre is the mean energy of the middle 80% of its filled states, over all its element's atoms, and its marks are the means around their 10% and 90% points. Its count includes its share of the bonds, so a formally empty shell has one too.", "In our tests against measurement (in arXiv:1505.05245 and arXiv:2007.11150), r²SCAN put the d states of Zn and Cd 1.6 to 3.2 eV too high.", "Energies are from the Fermi level, and states are counted down to −12 eV, or −17 for Zn 3d, Ga 4s and Ga 4p. A shell may have gaps between its marks, so its centre is a mean and needn't be a level. Weight in a distant band can pull a mark far out, and the centre too.", "Densities of states are of both spins, and are converged to about 5%, except beside narrow peaks and in dips. Those at the Fermi level are averaged over about 0.1 eV, so beside a steep edge they take in its tail.", "The rest of the states lies in shells that aren't named, such as most elements' outer s, or in no orbital, as between the atoms. Most metals' empty p shells aren't projected on, so their neighbours' counts and shares take in part of that weight."], "structure": {"cell": {"a": 4.332, "c": 20.238}, "sites": [["Mg", "3a", 0, 0, 0], ["Pd", "6c", 0, 0, 0.2621], ["Zn", "6c", 0, 0, 0.1359], ["Ga", "6c", 0, 0, 0.4044]], "relaxed_in": "r²SCAN", "starting_structure": "a calculated one from the Alexandria database"}, "values": {"filled_shells": {"Pd 4d": {"electrons_per_atom": 9.4, "centre_eV": -3.85, "lower_mark_eV": -5.5, "upper_mark_eV": -2.4}, "Zn 3d": {"electrons_per_atom": 10.0, "centre_eV": -7.64, "lower_mark_eV": -7.9, "upper_mark_eV": -7.2}, "Ga 4s": {"electrons_per_atom": 1.4, "centre_eV": -6.82, "lower_mark_eV": -9.2, "upper_mark_eV": -1.7}, "Ga 4p": {"electrons_per_atom": 2.8, "centre_eV": -3.3, "lower_mark_eV": -7.0, "upper_mark_eV": -0.6}}, "states_at_the_fermi_level_per_eV_per_atom": 0.22, "mean_states_per_eV_per_atom_in_ranges_from_the_fermi_level": {"−1.5 to 0 eV": 0.33, "−0.3 to 0 eV": 0.25, "0 to 0.3 eV": 0.19, "0 to 1.5 eV": 0.24}, "shares_at_the_fermi_level_percent": {"Ga 4p": 50, "Pd 4d": 16, "Ga 4s": 10, "Zn 3d": 1, "the rest": 24}, "states_at_the_fermi_level_per_eV_per_atom_of_its_element": {"Pd 4d": 0.12, "Zn 3d": 0.007, "Ga 4s": 0.075, "Ga 4p": 0.39}}, "ground_state": {"method": "r²SCAN", "program": "our DFT code", "energy_above_hull_meV_per_atom": 39, "magnetic_order": "none"}, "notes_on_the_results": {"notes": ["Within 1.5 eV of the Fermi level the density of states, per eV and atom and averaged over about 0.1 eV, is highest (0.39) at −0.80 eV. Within 1.5 eV of the Fermi level it is lowest (0.18) at +0.25 eV."]}, "run_times": {"this_property": ["Our DFT code, r²SCAN single point with density of states (7 atoms, 10×10×10 k-mesh, 18×18×18 k-mesh for the density of states): 20 s on 16 vCPUs (AMD EPYC)."]}}